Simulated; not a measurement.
{"formula": "CaNiZn", "space_group": "Pnma", "property": "optical response and colour of a metal", "method": {"name": "r²SCAN", "program": "dft", "known_error": "In our tests on 21 metals, its reflectance near 633 nm missed the measured one by 4 percentage points in the median, but by 19 to 28 in copper, TiN and AuAl₂, and in an earlier test by 38 in VN."}, "notes": ["The spectrum is that of independent particles, without local fields or spin–orbit coupling. The free electrons' damping isn't calculated, but taken as 0.1 eV. The transitions between bands are smeared by 0.1 eV, and their lifetimes, which would smooth peaks and dips, are left out.", "A reflectance is a flat surface's at normal incidence, and the colour is that of its mirror reflection in daylight. They and ε are means over polarisations. The film is free-standing and has that mean ε, and the sunlight is AM1.5G. The sphere is far smaller than the wavelength, and a value for a range is a mean over photon energy.", "The lowest plasmon is taken as the first energy at which ε₁ rises through zero with an ε₂ under 2, or under 5 if that zero is sharp. The strongest peak of energy loss can lie far higher. Over 8 eV ε₁ often grazes zero, so the plasmon can be many eV wide, and another zero could have counted. Its energy hasn't been tested against measurement."], "structure": {"cell": {"a": 7.045, "b": 4.301, "c": 7.194}, "sites": [["Ca", "4c", 0.0098, 0.25, 0.1935], ["Ni", "4c", 0.3169, 0.25, 0.9108], ["Zn", "4c", 0.1764, 0.25, 0.5873]], "relaxed_in": "r²SCAN", "starting_structure": "a calculated one from the Alexandria database"}, "values": {"unscreened_plasma_energy_of_free_electrons_eV": 4.25, "least_unscreened_plasma_energy_over_polarisations_eV": 3.72, "polarisation_of_plasmon_and_onset": "along b", "lowest_plasmon_eV": 11.64, "interband_onset_eV": null, "reflectance_percent": {"450 nm": 58, "550 nm": 63, "633 nm": 65, "650 nm": 65}, "permittivity_at_633_nm": {"ε1": -11, "ε2": 19}, "interband_ε2": {"0.5 eV": 55, "0.75 eV": 41, "1 eV": 30, "1.25 eV": 30, "1.5 eV": 29, "2 eV": 18, "3 eV": 8.4, "5 eV": 2.9}, "plasmonic_quality_−ε1/ε2_at_633_nm": 0.56, "colour_CIELAB": {"L*": 84, "a*": 1, "b*": 5, "C*": 5}, "sunlight_absorbed_by_an_opaque_piece_percent": 36, "daylight_through_a_10_nm_film_percent": 28, "width_of_hyperbolic_range_eV": 0.0, "absorption_of_a_small_sphere_in_water_um2_per_um3": {"400 to 700 nm": 21, "700 to 1350 nm": 4.9}, "mean_interband_ε2_from_800_to_2500_nm": 35}, "ground_state": {"method": "r²SCAN", "program": "dft", "energy_above_hull_meV_per_atom": 35, "magnetic_order": "none"}, "notes_on_the_results": {"notes": ["The free electrons' plasma energy is 4.25 eV (3.7 along a, 4.9 along b and 4.1 along c). The plasmon is given for light polarised along b, where the crystal conducts best. That polarisation's ε₁ first rises through zero at 5.81 eV, but with an ε₂ of 2.5 that is too damped to count as a plasmon. With such a loss a zero counts only if its width is under a fifth of its energy, and this one's width is 2.66 eV. The lowest zero that is sharp, or has little loss, is the plasmon at 11.64 eV. By axis, the lowest plasmons are: 6.92 eV along a, none under 8 eV (a zero at 5.81 eV is too damped) along b and 7.14 eV along c.", "For light polarised along b, the ε₂ of the transitions between bands is already over 1 at 0.3 eV, the lowest energy that is looked at, so no onset is given. A clear window, in which it stays under 1 just above the plasmon, is looked for only where the plasmon lies under 5 eV.", "At 633 nm, depending on the polarisation, it reflects 63% along a, 66% along b and 67% along c, a contrast of 5 points by the unrounded values.", "Between 0.5 and 5 eV, a small sphere of it in water absorbs with its most prominent peak at 4.44 eV, where its cross-section for each volume is 147 μm² per μm³ and ε is −2.9 + 2.3i for the polarisation that absorbs most. The sphere's plasmon needs ε₁ near −3.5 and a small ε₂.", "From 7.40 eV to 7.85 eV, ε₁ is negative for one polarisation and positive for another, and that is the widest of several such stretches. But to count as hyperbolic it has to be larger in size than ε₂ in both, and no such range is 0.05 eV wide. Within that stretch it comes nearest at 7.56 eV, where ε is 0.82 + 3.2i along a, −0.20 + 2.7i along b and 0.26 + 2.4i along c."]}, "run_times": {"this_property": ["r²SCAN single point with independent-particle optics (12 atoms, 300 k-points, 150-point k-mesh for the optics, 186 bands, k·p interpolation between the k-points): 2.2 min on 4 vCPUs (Intel Xeon)."]}}